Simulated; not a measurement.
{"formula": "MgSnO3", "space_group": "R-3", "property": "point defect", "of": {"defect": "Li on Mg's site"}, "method": {"name": "r²SCAN supercell at one k-point, searched from several starting structures in PBEsol, relaxed in VASP, given its energies by single points in our DFT code, corrected for its size, and set against HSE06's band edges", "program": "VASP 6.6.1 for the supercells' structures, with our DFT code for their energies, our DFT code for the band edges and the permittivity, and pydefect 0.10.1 for the correction", "known_error": "Twenty-four acceptors' levels were 0.26 eV from measured ones on average, and mostly too deep, and localised holes were up to 0.8 eV too deep; formation energies were 0.5 eV off for Schottky and Frenkel pairs, nearly all in halides, and a like calculation of neutral oxygen vacancies was 0.8 eV off. All those tests but the oxygen vacancies' had VASP's energies for the supercells, and not our DFT code's. The cells weren't relaxed again in our DFT code, which would usually change the energies only slightly. A capture's relaxation and emission peak are more sensitive to that."}, "notes": ["Charges from +3 to −1 were calculated, in a supercell of 80 atoms whose images lie 10.5 Å apart. There, at one mean-value k-point, away from Γ, VASP relaxed 15 defect structures with PBEsol, and then, with r²SCAN, the best at each charge that the defect held. A relaxation stops, often at its first step in the second functional, once it is predicted to gain under 4 meV more in the first or 8 meV in the second, and that gain is counted. One that runs out of steps may have up to 50 meV left. The size correction (after Kumagai and Oba) uses a static permittivity of 9.7 to 10.4 by axis.", "This Li has no valence electron left to give once the defect's charge is −1, so at +1 the further holes are on the host's atoms. Only the nearest neighbours are listed, so longer bonds may be left out. HSE06 often makes so wide a gap too narrow, by a few tenths of an eV or, in the widest, by over 2 eV, so levels may lie further from one edge or both than is given, and one just inside the true gap may be missed. The edges' error also passes into the formation energies of charged states, and of those with a shallow or localised carrier.", "The remaining notes are on the crystal's structure and ground state.", "The gap in r²SCAN is typically 20 to 30% too narrow, by our tests."], "values": {"host_band_gap_eV": 4.51, "stable_charges": [1, 0, -1], "transition_levels": [{"charges": "+1/0", "above_valence_band_eV": null, "below_conduction_band_eV": null}, {"charges": "0/-1", "above_valence_band_eV": 1.41, "below_conduction_band_eV": 3.1, "kind": "hole localised at the defect"}], "formation_energy_with_fermi_level_at_valence_band_top_eV": {"+1": null, "0": 1.98, "-1": 3.4}, "formation_energy_with_fermi_level_in_mid_gap_eV": 1.14, "growth_for_these_energies": {"favours_the_defect": "most", "chemical_potentials_from_elements_at_0_K_eV": {"Li": -2.83, "Mg": -4.88}, "in_equilibrium_with": ["the phases into which the crystal would decompose, in its place", "O₂ gas at 1000 K and 1 bar", "solid Mg₂SnO₄ from Alexandria", "solid Li₂SnO₃"]}, "unpaired_electrons": {"+1": null, "0": 1, "-1": 0}, "capture_of_a_carrier": {"charge_before": 0, "captures": "electron", "zero_phonon_line_eV": 3.1, "relaxation_energy_eV": 1.12, "mean_phonon_energy_meV": 55, "huang_rhys_factor": 20.2, "classical_barrier_to_nonradiative_capture_eV": 0.88, "emission_peak_if_radiative_eV": 1.98, "emission_width_at_300_K_eV": 0.66}}, "structure": {"cell": {"a": 5.265, "c": 14.102}, "sites": [["Mg", "6c", 0, 0, 0.1435], ["Sn", "6c", 0, 0, 0.3523], ["O", "18f", 0.0056, 0.3031, 0.2512]], "relaxed_in": "r²SCAN", "starting_structure": "a calculated one from the Materials Project"}, "ground_state": {"method": "r²SCAN", "program": "our DFT code", "energy_above_hull_meV_per_atom": 9, "magnetic_order": "none"}, "notes_on_the_results": {"notes": ["Aligned by the mean electrostatic potential, HSE06's valence-band top lies 0.79 eV below r²SCAN's, and its conduction-band bottom 0.18 eV above r²SCAN's, whose gap is 3.54 eV with the supercell's settings. These values leave out spin–orbit coupling, which hardly changes the ground state's gap. Unless it is said below, a deep level stays put while those edges move, so its depth changes by that edge's shift.", "The formation energies and levels are from single points in our DFT code with r²SCAN, at the same k-point, on the structures that VASP relaxed: the perfect cell's and the defect's at charges of +3, +2, +1, 0 and −1, and also as the trapped hole distorts it. The elements' energies are our DFT code's too, as the chemical potentials are. The structures, the spins, the orbitals that decide which states count and the relaxation that follows a capture are VASP's. So are r²SCAN's own gap and band edges above, and the energy by which the perfect crystal traps a carrier, which therefore compares only roughly with the energies here.", "The level (+1/0) isn't settled, since if the localised hole comes out too deep, it comes out too near the valence band. At the level (0/−1) the hole is localised on a single O (one with 1 Li, 1 Mg and 2 Sn neighbours). Its energy is taken from the orbital that it empties, in the distorted cell with that orbital filled, since r²SCAN would spread it out, and moves with the valence-band top from r²SCAN to HSE06.", "At a charge of −1, it has 6 O at 2.04 to 2.34 Å, where Mg had 6 O at 2.06 to 2.19 Å. At a charge of +1, it has 5 O at 1.94 to 2.20 Å, where Mg had 6 O at 2.06 to 2.19 Å (of which 1 O is now 2.53 Å away), and lies 0.3 Å off the site, and one O atom has moved 0.9 Å off its site, and two O have formed a bond of 1.53 Å. At a charge of 0 the defect has the localised hole. 78% of its orbital is on one O, with 8% on another O nearby. The first O's 2 bonds to Sn, of 2.00 to 2.09 Å, lengthen by between 0.08 and 0.14 Å, its bond to Mg, of 2.01 Å, lengthens by 0.07 Å, and its bond to Li, of 2.34 Å, lengthens by 0.32 Å. The O moves 0.19 Å relative to those neighbours.", "These energies put the crystal 9 meV per atom above its competing phases of other formulas, which is within the functional's error, so it is taken as level with them, which narrows the chemical potentials' range or fixes them.", "At a charge of 0 the defect can capture an electron from the conduction-band bottom, which frees 3.10 eV. The atoms then move, by 2.3 amu^½ Å in mass-weighted distance, and give 1.12 eV to phonons, so the emission peaks at 1.98 eV. Of that relaxation, 0.32 eV is the correction for the cell's size, mostly for the ions' polarisation beyond it. The motion and its forces are only those within the cell. By the forces that set off that motion, the phonons' mean energy is 55 meV, and so the Huang–Rhys factor is 20. That makes the band 0.58 eV wide at half its height in the cold, and 0.66 eV at 300 K. The two states' parabolas cross 0.88 eV up, which is the classical barrier to capture without light. Any error in HSE06's gap passes into these energies. Stiff modes rule the phonons' mean energy, so the Huang–Rhys factor is a lower bound. In our tests in GaN, this method's emission peaks were 0.15 to 0.9 eV too low.", "By this method a hole also traps itself in the perfect crystal, by 0.67 eV, so no more than the rest of its depth binds it to the defect.", "O₂ is taken as no richer than at 1000 K and 1 bar, and all else is at 0 K. With the Fermi level less than 1.12 eV below the conduction-band bottom its energy is below zero, so it would form until it had pushed the Fermi level back.", "With two or more holes, this defect may have a lower structure than the search found, since two O atoms can then bond, and not every pair was tried. So the values that this is likeliest to change aren't given, and the others are for the structures that were found."]}, "run_times": {"this_property": ["Our DFT code, r²SCAN single point, 8 runs: from 7 s (10 atoms, 98 k-points) to 96 s (80 atoms, 1 k-point, spin-polarised) on 4 vCPUs (Intel Xeon), summing to 7.3 min.", "Our DFT code, HSE06 single point with band energies (10 atoms, 4×4×4 k-mesh, bands at 2 k-points): 11 s on 16 vCPUs (AMD EPYC).", "Our DFT code, r²SCAN single point with band energies, 2 runs (10 atoms, 196 k-points): 7 s (bands at 4 k-points) and 11 s (bands at 18 k-points) on 4 vCPUs (Intel Xeon).", "Our DFT code, r²SCAN DFPT Γ-point phonons, permittivity and Born charges with their ground state (10 atoms, 98 k-points, further k-points of its own for the field's response): 9 s on 16 vCPUs (AMD EPYC).", "pydefect, finite-size charge corrections, 24 runs: 2 to 4 s each on 4 vCPUs (AMD EPYC), summing to 61 s.", "Its runs, timed or not, include those on the perfect crystal, and any on an element, but not those behind its hull of competing phases."]}}